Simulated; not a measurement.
{"formula": "NbTe4", "space_group": "P4/ncc", "property": "band gap", "method": {"name": "HSE06, without phonons or spin–orbit coupling", "program": "dft", "known_error": "In our tests HSE06 closed several narrow gaps, of up to 0.3 eV, and an optical one of 0.75 eV. A zero can also be false where the real crystal has a lower symmetry."}, "notes": ["The calculation keeps the crystal's symmetry, so it could miss a gap that needs orbitals or charges to order, or atoms to pair."], "structure": {"origin_choice": 2, "cell": {"a": 9.265, "c": 20.74}, "sites": [["Nb", "4c", 0.25, 0.25, 0.069], ["Nb", "4c", 0.25, 0.25, 0.2638], ["Nb", "4c", 0.25, 0.25, 0.4155], ["Te", "16g", 0.0062, 0.1653, 0.3354], ["Te", "16g", 0.011, 0.1569, 0.9969], ["Te", "16g", 0.0342, 0.1529, 0.6662]], "relaxed_in": "r²SCAN+rVV10", "starting_structure": "a calculated one from the Open Quantum Materials Database"}, "values": {"band_gap_eV": 0.0, "band_gap_with_spin_orbit_eV": null}, "measured": ["Measured on NbTe4 (P4/mcc): band gap 0 eV (metallic, no gap)."], "ground_state": {"method": "r²SCAN+rVV10", "program": "dft", "energy_above_hull_meV_per_atom": 0, "band_gap_eV": 0.0, "band_gap_with_spin_orbit_eV": 0.0, "magnetic_order": "none"}, "notes_on_the_results": {"notes": ["HSE06 with spin–orbit coupling wasn't run, since it would probably need more memory than a run is given here."]}, "run_times": {"this_property": ["HSE06 single point with band energies (60 atoms, 4 k-points, bands at 3 k-points): 27 min on 32 vCPUs (AMD EPYC).", "HSE06 single point (60 atoms, 4 k-points): 6.4 min on 32 vCPUs (AMD EPYC).", "Together these used 18 vCPU-hours."]}}